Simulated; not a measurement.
{"material": "amorphous SiO₂/largely crystalline HfO₂ with an oxide layer of Tl, at 3.6×10¹⁴ cations/cm²", "family": "thinner and thicker dipole layers between amorphous silica and largely crystalline hafnia", "design": {"dopant": "Tl", "codopant": null, "share": 50, "cations": 4}, "added_cations_1e14_per_cm2": {"Tl": 3.63}, "method": "Learned potentials made this structure. NEP89 quenched the two films, and PET-MAD relaxed them, and then, with every mass set to 25 u, melted the middle of the stack at 5000 K, held it at 3200 K for 4.5 ps, cooled it to 1400 K in 9 ps and then to 100 K, and relaxed it. r²SCAN at 500 eV (PAW, Γ point, dipole correction) then relaxed it for up to 12 steps, towards 0.12 eV/Å. Atoms tagged 0 stayed where the potentials put them, and those tagged 2 moved as one body. The undoped stacks' and crystalline oxides' values were calculated beforehand in the DFT code, with the same PAW files. A threshold shift is the vacuum step of a blank, which is the same stack with a layer of HfO₂, less this stack's. The blank's layer has as many cations as this one. What HSE06 adds to the blank is taken from a blank with eight. No cell was tested for whether bonds still join the silica to the hafnia.", "check_against_measurements": "At this dose the method failed its check. With La, Al and Y, mean shifts from the blank were 0.165 V off, where predicting no shift gives 0.166, though the three came out in the measured order. From the stack with no layer, which wasn't the check's zero, they were 0.05 V off. The measured values were interpolated or scaled from other doses, and the other elements and quantities are unchecked at this one. No measured shift was compared for Tl.", "limits": "There is no silicon channel, gate metal or fixed charge, and the layer was put at the interface by hand. The potentials have no explicit long-range electrostatics. PET-MAD's energies favour large dipoles more than r²SCAN's do, so it probably exaggerates differences between layers. The slab's free faces can set its gap. The melt's height is fixed by an assumed volume for each oxide, which the added thickness mostly repeats.", "note": "This is one small glass. Its step scatters from glass to glass by 0.6 to 1.2 V, depending on the layer, so only the mean of many is a prediction. A state's shares are as the DFT code divides it among the atoms, and another division would give other shares.", "zero_of_the_shifts": "The blank only adds HfO₂ to HfO₂, which should shift nothing, yet its vacuum step lies 0.21 ± 0.05 V from that of the stack with no layer, for an unknown cause. So the zero of these shifts is unsure by about that much, and those from the blank were mostly more negative than the measured ones.", "threshold_shift_of_all_cells_V": {"mean": -0.675, "standard_error": 0.078, "cells": 127, "mean_from_the_stack_with_no_layer": -0.463}, "r2SCAN": {"vacuum_step_hafnia_less_silica_eV": -0.609, "slab_gap_eV": 3.131, "highest_filled_state_shares": {"O": 0.63, "Si": 0.03, "Hf": 0.02, "Tl": 0.32}, "lowest_empty_state_shares": {"O": 0.39, "Si": 0.01, "Hf": 0.12, "Tl": 0.48}, "threshold_shift_V": -0.076, "largest_force_left_eV_per_angstrom": 0.082, "dopants": {"Tl": {"effective_coordination_number": 5.23, "oxygen_bond_angstrom": 2.751, "share_of_its_oxygens_on_Si": 0.59, "share_of_its_oxygens_on_Hf": 0.5}}, "Si_O_Si_bridges": 47, "oxygens_on_one_Si": 3, "O_O_bonds": 0}, "structure_from_the_learned_potentials": {"cell_angstrom": [10.5, 10.5, 28.0], "elements": "O O O Si O Si Si Si O O O O O O Si O Si Si O O O O O O Si O Si O O Si Si Si O Si O O O Si Si O O O O O O O O Si O O O Si O Si O O O O O O Si O Si O Si O Si O Si O Si O O O O O O O Hf O O O O O O Hf Hf Hf O Hf O Hf O O Hf O O O O O O O O O O Hf O O Hf O O O O Hf O Hf Hf O O O O Hf O Hf O O Hf O O O Hf Hf O O Hf Hf Hf Hf O Hf Hf O O Hf Tl Tl O Tl O Tl", "tags": "101000111111111001111000110001010101111100111011101011100000001001110000112112112122122211111222121211211222112211112222212112211111212222212221111111", "positions_angstrom": [[5.746, 7.763, 11.577], [4.009, 0.845, 5.909], [0.834, 0.976, 11.746], [4.506, 9.771, 6.024], [3.148, 3.468, 6.376], [2.521, 4.906, 6.972], [3.409, 4.867, 9.896], [9.034, 2.97, 9.417], [5.307, 10.26, 12.563], [10.049, 5.782, 10.903], [9.01, 2.077, 12.517], [10.207, 9.15, 12.847], [2.165, 5.478, 10.717], [8.548, 7.154, 12.468], [5.013, 1.393, 12.718], [4.399, 2.02, 8.269], [7.486, 9.611, 6.215], [4.019, 1.878, 9.878], [3.289, 1.49, 12.646], [2.973, 0.65, 10.199], [7.656, 9.571, 12.093], [7.993, 0.663, 6.074], [10.472, 0.589, 6.458], [8.596, 8.468, 5.801], [6.128, 9.36, 11.534], [7.381, 6.035, 10.396], [9.773, 7.464, 6.357], [3.448, 8.718, 5.312], [9.188, 4.302, 8.486], [2.37, 0.489, 11.717], [3.411, 1.947, 6.971], [8.544, 5.836, 11.515], [0.634, 7.739, 5.467], [0.035, 2.345, 11.959], [2.069, 1.305, 7.629], [2.302, 9.469, 12.251], [1.252, 7.071, 12.523], [8.98, 8.652, 11.953], [0.996, 6.538, 11.029], [7.714, 2.943, 10.377], [2.666, 6.396, 6.264], [0.243, 10.16, 8.854], [9.247, 8.615, 10.348], [3.265, 3.304, 10.223], [0.857, 3.199, 13.078], [9.349, 5.873, 6.284], [5.931, 9.795, 9.981], [1.25, 8.597, 13.193], [1.139, 7.769, 9.979], [8.902, 1.745, 8.352], [5.159, 1.78, 10.999], [9.834, 4.478, 6.997], [4.777, 5.489, 10.527], [7.721, 2.959, 12.018], [10.308, 2.937, 10.441], [1.863, 9.152, 7.153], [10.144, 7.732, 7.933], [6.03, 9.548, 5.442], [9.42, 3.087, 6.192], [0.948, 4.583, 7.146], [9.185, 1.55, 6.752], [3.348, 5.159, 8.33], [5.889, 6.661, 10.369], [7.209, 9.273, 7.778], [2.166, 7.961, 6.038], [6.453, 2.416, 12.866], [10.444, 8.606, 9.257], [8.108, 4.528, 12.381], [1.078, 0.036, 7.514], [4.611, 9.432, 7.621], [5.838, 8.989, 8.576], [5.655, 7.423, 8.964], [5.499, 2.713, 17.012], [0.538, 9.546, 17.143], [1.649, 4.414, 22.635], [2.953, 0.846, 17.962], [5.716, 7.896, 18.98], [4.088, 0.905, 22.685], [9.902, 0.798, 17.168], [5.659, 4.439, 19.029], [1.684, 2.667, 20.678], [5.79, 5.805, 16.889], [1.648, 0.914, 22.632], [6.9, 7.908, 22.636], [0.502, 0.928, 19.016], [5.525, 4.408, 21.162], [0.277, 4.411, 21.16], [8.194, 6.157, 22.26], [2.835, 2.9, 16.253], [6.893, 2.727, 18.576], [5.542, 10.137, 16.854], [1.971, 6.222, 18.469], [10.016, 4.235, 15.405], [4.09, 4.407, 22.686], [5.525, 0.906, 21.163], [9.338, 0.91, 22.688], [0.528, 4.457, 19.011], [1.686, 9.659, 20.678], [8.281, 1.899, 17.488], [9.341, 4.409, 22.685], [1.622, 8.555, 14.706], [8.462, 9.741, 17.213], [9.657, 2.662, 20.87], [0.37, 2.755, 17.228], [4.888, 1.385, 14.453], [8.192, 9.657, 22.261], [9.662, 9.662, 20.872], [4.409, 2.657, 20.872], [6.73, 9.557, 18.446], [0.419, 6.342, 17.195], [6.935, 6.159, 20.676], [9.66, 6.159, 20.866], [3.04, 4.279, 18.79], [0.884, 2.886, 15.159], [0.495, 7.944, 19.112], [9.767, 4.685, 17.339], [8.191, 2.659, 22.262], [4.41, 9.656, 20.87], [6.936, 9.653, 20.679], [6.9, 4.411, 22.632], [1.65, 7.908, 22.629], [4.419, 1.192, 16.362], [1.686, 6.156, 20.673], [9.649, 7.992, 17.574], [8.188, 7.903, 18.892], [4.41, 6.157, 20.869], [0.274, 0.912, 21.162], [6.046, 0.903, 19.102], [2.942, 8.008, 18.315], [3.0, 5.802, 16.747], [1.909, 9.619, 18.59], [1.86, 2.637, 18.541], [9.342, 7.907, 22.682], [8.15, 4.415, 18.531], [0.277, 7.908, 21.157], [5.528, 7.906, 21.162], [2.941, 6.156, 22.258], [2.94, 2.658, 22.261], [4.09, 7.906, 22.686], [6.982, 6.208, 18.484], [2.942, 9.655, 22.26], [6.934, 2.657, 20.679], [6.897, 0.908, 22.632], [4.35, 4.477, 17.28], [7.57, 0.444, 14.668], [3.187, 4.256, 13.062], [10.451, 1.194, 15.276], [7.12, 5.921, 14.81], [8.453, 6.376, 16.901], [3.767, 7.876, 15.56]]}, "structure_after_r2SCAN": {"cell_angstrom": [10.5, 10.5, 28.0], "elements": "O O O Si O Si Si Si O O O O O O Si O Si Si O O O O O O Si O Si O O Si Si Si O Si O O O Si Si O O O O O O O O Si O O O Si O Si O O O O O O Si O Si O Si O Si O Si O Si O O O O O O O Hf O O O O O O Hf Hf Hf O Hf O Hf O O Hf O O O O O O O O O O Hf O O Hf O O O O Hf O Hf Hf O O O O Hf O Hf O O Hf O O O Hf Hf O O Hf Hf Hf Hf O Hf Hf O O Hf Tl Tl O Tl O Tl", "tags": "101000111111111001111000110001010101111100111011101011100000001001110000112112112122122211111222121211211222112211112222212112211111212222212221111111", "positions_angstrom": [[5.715, 7.798, 11.578], [4.009, 0.845, 5.909], [0.837, 1.055, 11.768], [4.506, 9.771, 6.024], [3.148, 3.468, 6.376], [2.521, 4.906, 6.972], [3.408, 4.894, 9.903], [9.041, 2.975, 9.402], [5.301, 10.329, 12.558], [10.063, 5.813, 10.909], [9.044, 2.178, 12.487], [10.186, 9.238, 12.771], [2.189, 5.54, 10.727], [8.564, 7.216, 12.457], [5.008, 1.472, 12.647], [4.399, 2.02, 8.269], [7.486, 9.611, 6.215], [3.992, 1.905, 9.859], [3.288, 1.539, 12.563], [2.948, 0.676, 10.16], [7.63, 9.613, 12.054], [7.993, 0.663, 6.074], [10.472, 0.589, 6.458], [8.596, 8.468, 5.801], [6.098, 9.4, 11.526], [7.394, 6.098, 10.397], [9.773, 7.464, 6.357], [3.448, 8.718, 5.312], [9.188, 4.302, 8.486], [2.352, 0.532, 11.68], [3.411, 1.947, 6.971], [8.559, 5.894, 11.512], [0.634, 7.739, 5.467], [0.06, 2.441, 11.915], [2.069, 1.305, 7.629], [2.281, 9.509, 12.193], [1.232, 7.133, 12.54], [8.957, 8.71, 11.908], [1.006, 6.575, 11.052], [7.729, 2.993, 10.356], [2.666, 6.396, 6.264], [0.243, 10.16, 8.854], [9.203, 8.626, 10.304], [3.245, 3.33, 10.209], [0.871, 3.417, 12.936], [9.349, 5.873, 6.284], [5.9, 9.813, 9.969], [1.213, 8.681, 13.155], [1.128, 7.801, 9.99], [8.902, 1.745, 8.352], [5.16, 1.814, 10.946], [9.834, 4.478, 6.997], [4.795, 5.492, 10.525], [7.744, 3.03, 11.991], [10.339, 2.956, 10.378], [1.863, 9.152, 7.153], [10.144, 7.732, 7.933], [6.03, 9.548, 5.442], [9.42, 3.087, 6.192], [0.948, 4.583, 7.146], [9.185, 1.55, 6.752], [3.348, 5.159, 8.33], [5.888, 6.684, 10.379], [7.209, 9.273, 7.778], [2.166, 7.961, 6.038], [6.46, 2.475, 12.787], [10.433, 8.612, 9.255], [8.1, 4.596, 12.369], [1.078, 0.036, 7.514], [4.611, 9.432, 7.621], [5.838, 8.989, 8.576], [5.655, 7.423, 8.964], [5.388, 3.194, 16.831], [0.413, 10.046, 16.968], [1.531, 4.92, 22.462], [2.818, 1.356, 17.796], [5.6, 8.391, 18.809], [3.97, 1.411, 22.512], [9.787, 1.303, 17.024], [5.533, 4.936, 18.847], [1.566, 3.174, 20.505], [5.648, 6.287, 16.71], [1.53, 1.42, 22.458], [6.782, 8.415, 22.462], [0.38, 1.428, 18.855], [5.407, 4.914, 20.988], [0.159, 4.917, 20.986], [8.075, 6.664, 22.086], [2.76, 3.386, 15.964], [6.77, 3.229, 18.402], [5.442, 10.588, 16.725], [1.849, 6.724, 18.292], [9.887, 4.695, 15.22], [3.972, 4.913, 22.512], [5.407, 1.413, 20.99], [9.22, 1.416, 22.514], [0.406, 4.947, 18.836], [1.568, 10.165, 20.504], [8.177, 2.427, 17.323], [9.223, 4.915, 22.512], [1.543, 8.737, 14.674], [8.347, 10.258, 17.102], [9.538, 3.168, 20.696], [0.288, 3.25, 17.066], [4.833, 1.641, 14.353], [8.073, 10.163, 22.088], [9.544, 10.168, 20.698], [4.29, 3.163, 20.699], [6.624, 10.042, 18.313], [0.289, 6.822, 17.032], [6.817, 6.666, 20.503], [9.542, 6.666, 20.693], [2.925, 4.755, 18.616], [0.762, 3.341, 15.007], [0.375, 8.452, 18.933], [9.644, 5.168, 17.155], [8.072, 3.165, 22.089], [4.292, 10.162, 20.696], [6.818, 10.16, 20.505], [6.782, 4.917, 22.459], [1.532, 8.414, 22.456], [4.322, 1.635, 16.25], [1.568, 6.662, 20.5], [9.531, 8.481, 17.395], [8.077, 8.378, 18.715], [4.292, 6.663, 20.696], [0.156, 1.419, 20.989], [5.916, 1.411, 18.925], [2.822, 8.505, 18.15], [2.877, 6.288, 16.59], [1.779, 10.103, 18.415], [1.732, 3.139, 18.424], [9.224, 8.413, 22.509], [8.023, 4.922, 18.338], [0.159, 8.414, 20.984], [5.41, 8.412, 20.989], [2.823, 6.662, 22.084], [2.822, 3.165, 22.087], [3.972, 8.412, 22.513], [6.852, 6.701, 18.296], [2.823, 10.162, 22.086], [6.816, 3.164, 20.506], [6.779, 1.414, 22.459], [4.22, 4.947, 17.094], [7.479, 0.567, 14.603], [3.395, 4.246, 13.111], [10.332, 1.651, 15.141], [7.02, 6.171, 14.651], [8.32, 6.875, 16.7], [3.76, 8.318, 15.421]]}, "run_times": ["melt and quench of 2 cells with the learned potential PET-MAD, 64 runs (150 atoms): 1,851 to 4,333 s each on 4 vCPUs (AMD EPYC, Intel Xeon).", "r²SCAN relaxation, 127 runs (150 atoms): 107 to 1,980 s each on 16 vCPUs (AMD EPYC, Intel Xeon).", "HSE06 single point, 4 runs (150 atoms): 478 to 861 s each on 16 vCPUs (AMD EPYC, Intel Xeon)."]}